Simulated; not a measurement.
{"formula": "K3Na2TlBr6", "space_group": "C2/m", "property": "effective masses", "method": {"name": "r²SCAN+rVV10 without spin–orbit coupling or phonons, as the bare bands' conductivity masses, averaged over each edge's carriers at 300 K", "program": "The DFT code and BoltzTraP2 26.3.1", "known_error": "Without spin–orbit coupling, masses in compounds of Tl, Pb, Bi, Po or At can be far off, and in our tests on two lead chalcogenides were about four times the measured ones or more."}, "notes": ["A carrier's mass is the harmonic mean over directions.", "The distance to the next band is the least at one k-point, among the states within 0.1 eV of the edge.", "Spin–orbit coupling on its heavy atoms can change the masses markedly.", "Coordinates of k are in the reciprocal axes of the conventional cell.", "The remaining notes are on the crystal's structure and ground state.", "Without spin–orbit coupling, the gap in r²SCAN+rVV10 of a halide of Tl or Pb is typically about 10% too narrow.", "With spin–orbit coupling a gap in r²SCAN+rVV10 is usually too narrow, so it needn't be nearer the real one than the gap without."], "values": {"electron_mass_mₑ": 0.88, "electron_masses_by_direction_mₑ": {"along b": 0.49, "at 28° from the normal to the ab plane": 0.99, "at 6° from [10−1]": 3.0}, "electron_density_of_states_mass_mₑ": 1.1, "effective_density_of_conduction_states_at_300_K_per_cm3": 2.9e+19, "conduction_bottom_at": "zone-boundary point k = (1, 0, −0.5)", "distance_to_the_next_conduction_band_eV": 0.52, "hole_mass_mₑ": 2.5, "hole_masses_by_direction_mₑ": {"at 4° from c": 1.1, "along b": 4.0, "at 4° from the normal to the bc plane": 21}, "hole_density_of_states_mass_mₑ": 3.0, "effective_density_of_valence_states_at_300_K_per_cm3": 1.3e+20, "valence_top_at": "zone-boundary point k = (0, 0, 0.5)", "distance_to_the_next_valence_band_eV": 0.83}, "structure": {"cell": {"a": 19.481, "b": 4.481, "c": 9.043, "beta": 102.61}, "sites": [["K", "2a", 0, 0, 0], ["K", "4i", 0.3381, 0, 0.6651], ["Na", "4i", 0.3287, 0, 0.1581], ["Tl", "2c", 0, 0, 0.5], ["Br", "4i", 0.1705, 0, 0.6075], ["Br", "4i", 0.1717, 0, 0.0728], ["Br", "4i", 0.4888, 0, 0.2383]], "relaxed_in": "r²SCAN+rVV10", "starting_structure": "a calculated one from the Alexandria database"}, "ground_state": {"method": "r²SCAN+rVV10", "program": "dft", "energy_above_hull_meV_per_atom": 26, "magnetic_order": "none"}, "run_times": {"this_property": ["r²SCAN+rVV10 single point with band energies, 5 runs (12 atoms, 24 k-points): from 6 s (bands at 50 k-points) to 27 s (bands at 320 k-points) on 16 vCPUs (Intel Xeon), summing to 76 s.", "BoltzTraP2, band interpolation and Boltzmann transport (12 atoms, 3 bands, 435 irreducible k-points): 5 s on 4 vCPUs (Intel Xeon).", "Together these used 21 vCPU-minutes."]}}